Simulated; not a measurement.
{"formula": "GaNpSn2Br8", "space_group": "P2/m", "property": "orbital make-up of the electronic states", "method": {"name": "r²SCAN+U (U = 1 eV on Np), with Löwdin's projections of the states", "program": "dft", "known_error": "We haven't tested it with a U on an f shell, and without a U another choice of orbitals often changes a share by 10 to 60% of itself, and typically moves a centre by 0.1 eV, or by 0.3 for an early metal's d and 0.7 for a metal's p."}, "notes": ["The DFT code projects the states on free atoms' orbitals, made orthogonal by Löwdin's method, and our own script averages over energy, so counts and shares are approximate.", "A shell's centre is the mean energy of the middle 80% of its filled states, over all its element's atoms, and its marks are the means around their 10% and 90% points. Its count includes its share of the bonds, so a formally empty shell has one too.", "Energies are from the valence-band top, and states are counted down to −12 eV, or −17 for Ga 4s, Ga 4p, Np 6d, Sn 5s, Sn 5p and Br 4p. A shell may have gaps between its marks, so its centre is a mean and needn't be a level. Weight in a distant band can pull a mark far out, and the centre too.", "The U lowers the filled states of the shell that it acts on and raises the empty ones, so these figures depend on its size.", "In reality the 5f states of Np are much changed by spin–orbit coupling and by correlation, which are left out, so their figures are only a rough guide.", "The shares of the highest filled and the lowest empty state are means over any states that are degenerate with them. Those within 0.3 eV can differ, since a flatter band nearby can outweigh that state.", "The rest of the states lies in shells that aren't named, such as most elements' outer s, or in no orbital, as between the atoms. Most metals' empty p shells aren't projected on, so their neighbours' counts and shares take in part of that weight.", "The d shell of Np is wide enough to take in part of the neighbours' states, so its weight in the filled states can be too high.", "These states are calculated without spin–orbit coupling, which would split Br 4p and Sn 5p.", "The remaining notes are on the crystal's structure and ground state.", "The ground state's moments on neptunium are the spins alone, without the orbital moments that spin–orbit coupling brings. The real moments on neptunium, and their order, may be quite different, or they may vanish.", "With spin–orbit coupling a gap in r²SCAN+U is usually too narrow, so it needn't be nearer the real one than the gap without.", "r²SCAN+U can choose the wrong magnetic order, or give one to a crystal that really has none."], "caution": "The crystal's structure or ground state is in some doubt; see the notes after the results.", "structure": {"cell": {"a": 6.874, "b": 8.858, "c": 7.114, "beta": 91.03}, "sites": [["Ga", "1a", 0, 0, 0], ["Np", "1b", 0, 0.5, 0], ["Sn", "2l", 0.5, 0.2421, 0.5], ["Br", "2m", 0.2688, 0, 0.6466], ["Br", "2n", 0.2404, 0.5, 0.6671], ["Br", "4o", 0.2484, 0.2616, 0.1522]], "relaxed_in": "r²SCAN+U (U = 1 eV on Np)", "starting_structure": "a calculated one from the Alexandria database"}, "values": {"filled_shells": {"Ga 4s": {"electrons_per_atom": 2.0, "centre_eV": -3.37, "lower_mark_eV": -5.3, "upper_mark_eV": -0.7}, "Ga 4p": {"electrons_per_atom": 0.9, "centre_eV": null, "lower_mark_eV": null, "upper_mark_eV": -2.1}, "Np 6d": {"electrons_per_atom": 1.7, "centre_eV": null, "lower_mark_eV": null, "upper_mark_eV": -1.8}, "Np 5f": {"electrons_per_atom": 4.2, "centre_eV": -0.71, "lower_mark_eV": -2.1, "upper_mark_eV": -0.4}, "Sn 5s": {"electrons_per_atom": 2.0, "centre_eV": -5.61, "lower_mark_eV": -7.5, "upper_mark_eV": -1.0}, "Sn 5p": {"electrons_per_atom": 1.4, "centre_eV": null, "lower_mark_eV": null, "upper_mark_eV": -2.5}, "Br 4p": {"electrons_per_atom": 5.3, "centre_eV": -2.76, "lower_mark_eV": -4.2, "upper_mark_eV": -1.6}}, "shares_within_0.3_eV_of_the_valence_band_top_percent": {"Np 5f": 45, "Br 4p": 36, "Sn 5s": 9, "Ga 4s": 8, "Sn 5p": 1, "Np 6d": 1, "the rest": 1}, "shares_within_0.3_eV_of_the_conduction_band_bottom_percent": {"Np 5f": 56, "Sn 5p": 28, "Np 6d": 5, "Br 4p": 4, "Ga 4p": 2, "the rest": 6}, "shares_of_the_highest_filled_state_percent": {"Br 4p": 50, "Np 5f": 19, "Ga 4s": 17, "Sn 5s": 12, "Sn 5p": 1, "the rest": 1}, "shares_of_the_lowest_empty_state_percent": {"Sn 5p": 63, "Np 5f": 14, "Ga 4p": 7, "Br 4p": 4, "Np 6d": 2, "the rest": 11}, "other_spins_edge_below_the_valence_band_top_eV": 0.23, "other_spins_edge_above_the_conduction_band_bottom_eV": 0.06, "top_and_bottom_have_opposite_spins": false}, "ground_state": {"method": "r²SCAN+U", "program": "dft", "energy_above_hull_meV_per_atom": 71, "magnetic_order": "ferromagnetic", "kind_of_order_is_decided_in_this_method": false}, "notes_on_the_results": {"notes": ["Part of Ga 4p lies far down, among the s bands, which pull its lower mark down to −15.0 eV, and can pull its centre too, which comes out at −4.81 eV, so neither is given as a value.", "Part of Np 6d lies far down, among the s bands, which pull its lower mark down to −15.0 eV, and can pull its centre too, which comes out at −4.74 eV, so neither is given as a value.", "Part of Sn 5p lies far down, among the s bands, which pull its lower mark down to −14.2 eV, and can pull its centre too, which comes out at −4.63 eV, so neither is given as a value.", "The remaining notes are on the crystal's structure and ground state.", "The magnetic order is undecided, since the lowest states are too close to rank with confidence.", "The gap depends on the order: in r²SCAN+U and on the same k-points, another state, with opposed spins and no net moment, has a gap that is 0.10 eV wider.", "The electrons with a U may settle in several states, and this is the lowest that a search found in this cell."]}, "run_times": {"this_property": ["r²SCAN+U single point with density of states (12 atoms, 48 k-points, 448-point k-mesh for the density of states, spin-polarised): 2.8 min on 16 vCPUs (Intel Xeon)."]}}